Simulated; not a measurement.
{"formula": "Ag5Te3", "space_group": "I4/mcm", "property": "plasma frequency and Fermi velocity", "method": {"name": "r²SCAN+rVV10", "program": "The DFT code and BoltzTraP2 26.3.1", "known_error": "In our tests on 28 metals, its plasma frequencies missed the measured ones by 13% in the median and were mostly too high, most of all in the magnets Fe and FeSn, at 1.7 and 2.6 times the measured."}, "notes": ["BoltzTraP2 interpolated the bands from 150 irreducible k-points. The sums over the Fermi surface are at 300 K, without spin–orbit coupling. The plasma frequency is Drude's, unscreened. All electrons are taken to have one mean free path λ, which isn't calculated. Correlations that make electrons heavier are left out."], "structure": {"cell": {"a": 10.612, "c": 6.923}, "sites": [["Ag", "4d", 0, 0.5, 0], ["Ag", "16j", 0.2738, 0, 0.25], ["Te", "4a", 0, 0, 0.25], ["Te", "8h", 0.1944, 0.6944, 0]], "relaxed_in": "r²SCAN+rVV10", "starting_structure": "a calculated one from the Alexandria database"}, "values": {"plasma_frequency_eV": 2.98, "rms_fermi_velocity_1e5_m_per_s": 7.03, "resistivity_times_mean_free_path_1e-16_ohm_m2": 42.1, "lowest_plasma_frequency_eV": 2.49, "highest_plasma_frequency_eV": 3.76, "resistivity_times_mean_free_path_along_best_axis_1e-16_ohm_m2": 30.2, "resistivity_times_mean_free_path_along_worst_axis_1e-16_ohm_m2": 52.5}, "ground_state": {"method": "r²SCAN+rVV10", "program": "dft", "energy_above_hull_meV_per_atom": 64, "magnetic_order": "none"}, "notes_on_the_results": {"notes": ["The plasma frequency is 2.49 eV in the ab plane and 3.76 along c, with a root mean square of 2.98. On their own k-mesh, these sums have 0.17 states per eV and atom at the Fermi level.", "The resistivity times λ is 52.5 × 10⁻¹⁶ Ω m² in the ab plane and 30.2 along c, with a harmonic mean of 42.1."]}, "run_times": {"this_property": ["r²SCAN+rVV10 single point with band energies, 5 runs (16 atoms, 108 k-points): from 11 s (bands at 71 k-points) to 99 s (bands at 320 k-points) on 16 vCPUs, summing to 3.5 min.", "BoltzTraP2, band interpolation and Boltzmann transport, 3 runs (16 atoms, 5 bands): from 3 s (29 irreducible k-points) to 4 s (150 irreducible k-points) on 4 vCPUs (Intel Xeon), summing to 10 s.", "Together these used 57 vCPU-minutes."]}}